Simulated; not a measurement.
{"formula": "RbMgCoCl5", "space_group": "C2/c", "property": "band gap", "method": {"name": "HSE06, without phonons or spin–orbit coupling", "program": "dft", "known_error": "In our tests on 44 magnetic insulators of 3d metals, HSE06 missed the measured gap, mostly an edge of absorption, by 0.7 eV on average, and was usually too wide."}, "notes": ["Whether the gap is direct is judged in the zone of the magnetic cell, which is twice as large as the crystal's primitive cell and folds its bands.", "Excitations within a partly filled d shell can absorb light far below this gap.", "The remaining notes are on the crystal's structure and ground state.", "r²SCAN+U+rVV10 can choose the wrong magnetic order, or give one to a crystal that really has none."], "values": {"band_gap_eV": 4.79, "gap_type": "indirect, but nearly direct", "least_direct_gap_eV": 4.81, "sizes_of_the_largest_moments_within_atomic_spheres_μB": {"Co": 2.61}}, "structure": {"cell": {"a": 8.58, "b": 11.482, "c": 9.053, "beta": 111.41}, "sites": [["Rb", "4e", 0, 0.3457, 0.25], ["Mg", "4a", 0, 0, 0], ["Co", "4e", 0, 0.6883, 0.25], ["Cl", "4e", 0, 0.0676, 0.25], ["Cl", "8f", 0.1094, 0.2002, 0.6039], ["Cl", "8f", 0.1931, 0.4235, 0.9401]], "relaxed_in": "r²SCAN+U+rVV10 (U = 2.3 eV on Co)", "starting_structure": "a calculated one from the Alexandria database"}, "ground_state": {"method": "r²SCAN+U+rVV10", "program": "dft", "energy_above_hull_meV_per_atom": 44, "band_gap_eV": 3.75, "magnetic_order": "antiferromagnetic"}, "run_times": {"this_property": ["HSE06 single point with band energies (32 atoms, 8 k-points, bands at 5 k-points, spin-polarised): 37 s on 32 vCPUs (AMD EPYC)."]}}